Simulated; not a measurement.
{"formula": "Ba2Pd4InBi3", "space_group": "P-4m2", "property": "orbital make-up of the electronic states", "method": {"name": "r²SCAN+rVV10, with Löwdin's projections of the states", "program": "our DFT code", "known_error": "In our tests on 61 crystals, our DFT code and VASP agreed within 0.05 eV on a centre and 1 point on a share nine times in ten, but another choice of orbitals often changes a share by 10 to 60% of itself, and typically moves a centre by 0.1 eV, or by 0.3 for an early metal's d and 0.7 for a metal's p."}, "notes": ["Our DFT code projects the states on free atoms' orbitals, made orthogonal by Löwdin's method, and our own script averages over energy, so counts and shares are approximate.", "A shell's centre is the mean energy of the middle 80% of its filled states, over all its element's atoms, and its marks are the means around their 10% and 90% points. Its count includes its share of the bonds, so a formally empty shell has one too.", "Energies are from the Fermi level, and states are counted down to −12 eV, or −17 for Ba 5p, In 5s, In 5p, Bi 6s and Bi 6p. A shell may have gaps between its marks, so its centre is a mean and needn't be a level. Weight in a distant band can pull a mark far out, and the centre too.", "Densities of states are of both spins, and are converged to about 5%, except beside narrow peaks and in dips. Those at the Fermi level are averaged over about 0.1 eV, so beside a steep edge they take in its tail.", "The rest of the states lies in shells that aren't named, such as most elements' outer s, or in no orbital, as between the atoms. Most metals' empty p shells aren't projected on, so their neighbours' counts and shares take in part of that weight.", "The empty d shell of Ba is projected on for the shares, and not for the counts.", "The d shell of Ba is wide enough to take in part of the neighbours' states, so its weight at the Fermi level can be too high.", "These states are calculated without spin–orbit coupling, which would split Ba 5p, Bi 6p and In 5p."], "structure": {"cell": {"a": 4.824, "c": 10.955}, "sites": [["Ba", "2g", 0, 0.5, 0.2423], ["Pd", "1a", 0, 0, 0], ["Pd", "1b", 0.5, 0.5, 0], ["Pd", "2g", 0, 0.5, 0.6243], ["In", "1c", 0.5, 0.5, 0.5], ["Bi", "1d", 0, 0, 0.5], ["Bi", "2g", 0, 0.5, 0.8756]], "relaxed_in": "r²SCAN+rVV10", "starting_structure": "a calculated one from the Alexandria database"}, "values": {"filled_shells": {"Ba 5p": {"electrons_per_atom": 6.0, "centre_eV": -13.59, "lower_mark_eV": -13.8, "upper_mark_eV": -12.9}, "Pd 4d": {"electrons_per_atom": 9.4, "centre_eV": -2.94, "lower_mark_eV": -4.1, "upper_mark_eV": -1.6}, "In 5s": {"electrons_per_atom": 1.4, "centre_eV": -5.44, "lower_mark_eV": -6.8, "upper_mark_eV": -1.2}, "In 5p": {"electrons_per_atom": 2.1, "centre_eV": null, "lower_mark_eV": null, "upper_mark_eV": -0.2}, "Bi 6s": {"electrons_per_atom": 1.7, "centre_eV": -11.16, "lower_mark_eV": -11.9, "upper_mark_eV": -6.4}, "Bi 6p": {"electrons_per_atom": 3.7, "centre_eV": -2.87, "lower_mark_eV": -4.9, "upper_mark_eV": -0.5}}, "states_at_the_fermi_level_per_eV_per_atom": 0.56, "mean_states_per_eV_per_atom_in_ranges_from_the_fermi_level": {"−1.5 to 0 eV": 0.59, "−0.3 to 0 eV": 0.6, "0 to 0.3 eV": 0.44, "0 to 1.5 eV": 0.38}, "shares_at_the_fermi_level_percent": {"Bi 6p": 33, "Pd 4d": 24, "Ba 5d": 20, "In 5p": 12, "Bi 6s": 2, "In 5s": 2, "the rest": 7}, "states_at_the_fermi_level_per_eV_per_atom_of_its_element": {"Ba 5d": 0.57, "Pd 4d": 0.34, "In 5s": 0.11, "In 5p": 0.67, "Bi 6s": 0.046, "Bi 6p": 0.62}}, "ground_state": {"method": "r²SCAN+rVV10", "program": "our DFT code", "energy_above_hull_meV_per_atom": 47, "magnetic_order": "none"}, "notes_on_the_results": {"notes": ["Part of In 5p lies far down, among the s bands, which pull its lower mark down to −8.5 eV, and can pull its centre too, which comes out at −2.57 eV, so neither is given as a value.", "Within 1.5 eV of the Fermi level the density of states, per eV and atom and averaged over about 0.1 eV, is highest (0.71) at −1.05 eV. Within 1.5 eV of the Fermi level it is lowest (0.22) at +1.45 eV."]}, "run_times": {"this_property": ["Our DFT code, r²SCAN+rVV10 single point with density of states, 2 runs (10 atoms, 256 k-points, 1,176-point k-mesh for the density of states): 52 s each on 16 vCPUs (AMD EPYC).", "Of these, the runs added for the analysis of the shells (methods run: r²SCAN+rVV10) used 14 vCPU-minutes.", "Of these, the runs added for the analysis of the Fermi level (methods run: r²SCAN+rVV10) used 14 vCPU-minutes.", "A calculation may also rest on runs that weren't added for it."]}}